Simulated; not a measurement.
{"formula": "KC2O2N5", "space_group": "P-1", "property": "electric field gradients and quadrupole couplings", "method": {"name": "r²SCAN", "program": "dft", "known_error": "In our tests on 74 crystals, 83 quadrupole couplings of various elements lay typically 10% from the measured ones, and within 25% four times in five, though small ones can be far off."}, "notes": ["The gradients are for atoms at rest. Vzz is the tensor's principal value of largest size. A coupling is the size of eQVzz/h, for the isotope's tabulated quadrupole moment Q (Stone, IAEA, INDC(NDS)-0833, 2021). A site's number counts its element's sites in the structure's order.", "The remaining notes are on the crystal's structure and ground state.", "The gap in r²SCAN is typically 20 to 30% too narrow, by our tests."], "caution": "Some of these results are doubtful; see the notes after them.", "values": {"sites": {"K1": {"Vzz_1e21_V_per_m2": 1.28, "asymmetry": 0.85, "isotope": "39K", "quadrupole_coupling_size_MHz": 1.87, "highest_NQR_line_MHz": 1.04}, "K2": {"Vzz_1e21_V_per_m2": -1.45, "asymmetry": 0.98, "isotope": "39K", "quadrupole_coupling_size_MHz": 2.11, "highest_NQR_line_MHz": 1.21}, "C1": {"Vzz_1e21_V_per_m2": 1.68, "asymmetry": 0.35}, "C2": {"Vzz_1e21_V_per_m2": 1.65, "asymmetry": 0.03}, "C3": {"Vzz_1e21_V_per_m2": 2.03, "asymmetry": 0.1}, "C4": {"Vzz_1e21_V_per_m2": 1.42, "asymmetry": 0.76}, "O1": {"Vzz_1e21_V_per_m2": 26.4, "asymmetry": 0.24, "isotope": "17O", "quadrupole_coupling_size_MHz": 16.3, "highest_NQR_line_MHz": 4.85}, "O2": {"Vzz_1e21_V_per_m2": 19.9, "asymmetry": 0.83, "isotope": "17O", "quadrupole_coupling_size_MHz": 12.3, "highest_NQR_line_MHz": 3.36}, "O3": {"Vzz_1e21_V_per_m2": 25.7, "asymmetry": 0.35, "isotope": "17O", "quadrupole_coupling_size_MHz": 15.9, "highest_NQR_line_MHz": 4.67}, "O4": {"Vzz_1e21_V_per_m2": 21.5, "asymmetry": 0.42, "isotope": "17O", "quadrupole_coupling_size_MHz": 13.3, "highest_NQR_line_MHz": 3.87}, "N1": {"Vzz_1e21_V_per_m2": -8.61, "asymmetry": 0.41, "Vzz_axis": "at 63° to its shortest bond (to N)", "isotope": "14N", "quadrupole_coupling_size_MHz": 4.26, "highest_NQR_line_MHz": 3.63}, "N2": {"Vzz_1e21_V_per_m2": -4.78, "asymmetry": 0.63, "Vzz_axis": "at 89° to its shortest bond (to O)", "isotope": "14N", "quadrupole_coupling_size_MHz": 2.36, "highest_NQR_line_MHz": 2.14}, "N3": {"Vzz_1e21_V_per_m2": -8.39, "asymmetry": 0.64, "Vzz_axis": "at 56° to its shortest bond (to N)", "isotope": "14N", "quadrupole_coupling_size_MHz": 4.15, "highest_NQR_line_MHz": 3.77}, "N4": {"Vzz_1e21_V_per_m2": -8.59, "asymmetry": 0.44, "Vzz_axis": "at 63° to its shortest bond (to N)", "isotope": "14N", "quadrupole_coupling_size_MHz": 4.24, "highest_NQR_line_MHz": 3.65}, "N5": {"Vzz_1e21_V_per_m2": -8.52, "asymmetry": 0.62, "Vzz_axis": "at 56° to its shortest bond (to N)", "isotope": "14N", "quadrupole_coupling_size_MHz": 4.21, "highest_NQR_line_MHz": 3.81}, "N6": {"Vzz_1e21_V_per_m2": 7.88, "asymmetry": 0.83, "Vzz_axis": "at 45° to its shortest bond (to N)", "isotope": "14N", "quadrupole_coupling_size_MHz": 3.9, "highest_NQR_line_MHz": 3.73}, "N7": {"Vzz_1e21_V_per_m2": 7.91, "asymmetry": 0.87, "Vzz_axis": "at 45° to its shortest bond (to N)", "isotope": "14N", "quadrupole_coupling_size_MHz": 3.91, "highest_NQR_line_MHz": 3.78}, "N8": {"Vzz_1e21_V_per_m2": -4.4, "asymmetry": 0.59, "Vzz_axis": "at 90° to its shortest bond (to O)", "isotope": "14N", "quadrupole_coupling_size_MHz": 2.18, "highest_NQR_line_MHz": 1.95}, "N9": {"Vzz_1e21_V_per_m2": 10.8, "asymmetry": 0.69, "Vzz_axis": "towards a neighbouring O", "isotope": "14N", "quadrupole_coupling_size_MHz": 5.32, "highest_NQR_line_MHz": 4.91}, "N10": {"Vzz_1e21_V_per_m2": 5.87, "asymmetry": 0.77, "Vzz_axis": "at 55° to its shortest bond (to O)", "isotope": "14N", "quadrupole_coupling_size_MHz": 2.9, "highest_NQR_line_MHz": 2.73}}}, "structure": {"cell": {"a": 7.216, "b": 7.275, "c": 11.569, "alpha": 89.17, "beta": 73.1, "gamma": 64.59}, "sites": [["K", "2i", 0.0435, 0.4443, 0.1857], ["K", "2i", 0.348, 0.3284, 0.4481], ["C", "2i", 0.1064, 0.9255, 0.2928], ["C", "2i", 0.2996, 0.9335, 0.9945], ["C", "2i", 0.312, 0.804, 0.2023], ["C", "2i", 0.397, 0.7967, 0.0732], ["O", "2i", 0.0353, 0.652, 0.3791], ["O", "2i", 0.3553, 0.4517, 0.8746], ["O", "2i", 0.4448, 0.2359, 0.2005], ["O", "2i", 0.5061, 0.4008, 0.6687], ["N", "2i", 0.0056, 0.8708, 0.684], ["N", "2i", 0.0076, 0.1579, 0.6288], ["N", "2i", 0.0956, 0.1906, 0.9276], ["N", "2i", 0.12, 0.1104, 0.029], ["N", "2i", 0.1844, 0.8328, 0.5929], ["N", "2i", 0.1893, 1.0039, 0.5578], ["N", "2i", 0.2523, 0.0726, 0.8306], ["N", "2i", 0.3838, 0.909, 0.8706], ["N", "2i", 0.4073, 0.3553, 0.9697], ["N", "2i", 0.4684, 0.6554, 0.2351]], "relaxed_in": "r²SCAN", "starting_structure": "a measured one from the Crystallography Open Database"}, "ground_state": {"method": "r²SCAN", "program": "dft", "energy_above_hull_meV_per_atom": 669, "magnetic_order": "none"}, "notes_on_the_results": {"notes": ["By Löwdin's projections, N1's p orbital along the axis of Vzz holds 1.55 electrons, and the two across it 1.11 each on average; N4's p orbital along the axis of Vzz holds 1.55 electrons, and the two across it 1.12 each on average; N9's p orbital along the axis of Vzz holds 0.86 electrons, and the two across it 1.37 each on average. These counts move charge from anions to cations, so they compare only between sites with like neighbours, and to about 0.03 electron. In our tests such counts followed large changes of a gradient, but not always those of about 10%.", "Where the asymmetry is near 1, Vzz's sign and axis say little."]}, "run_times": {"this_property": ["r²SCAN single point with electric field gradients (40 atoms, 75 k-points): 20 s on 16 vCPUs (AMD EPYC).", "r²SCAN single point (40 atoms, 75 k-points): 28 s on 16 vCPUs (AMD EPYC).", "Together these used 13 vCPU-minutes."]}}